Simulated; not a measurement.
{"formula": "Cu2Cr3HfS8", "space_group": "Pmna", "property": "vacancy", "of": {"defect": "Cu vacancy", "charge": 0}, "method": {"name": "r²SCAN supercell, relaxed in a fixed cell", "program": "dft", "known_error": "In 25 pure metals the vacancy's energy was 0.3 eV from the measured one on average and up to 1.1 eV off; no alloy or metallic compound was checked, and of magnetic compounds only two oxides, whose O vacancies were 0.3 and 0.9 eV too high."}, "notes": ["It is in a ferromagnetic supercell of 56 atoms that repeats every 10.0 Å.", "In the compound the chemical potential of Cu is at most its element's, and wherever it is lower, the vacancy costs less by as much.", "The values leave out spin–orbit coupling.", "The remaining notes are on the crystal's structure and ground state.", "Without a U, r²SCAN can turn an insulating sulfide or selenide with moments into a metal, as r²SCAN did GaV₄S₈ in our tests, though most such metals had no gap in HSE06 either.", "r²SCAN can give a metal moments that are too large, or that the real one lacks, and can choose the wrong order."], "values": {"formation_energy_with_its_atom_put_in_its_element_eV": 1.48, "the_same_with_no_atom_moved_eV": 1.6, "element_as": "fcc Cu (space group Fm-3m)", "change_of_net_moment_muB": -0.9}, "structure": {"cell": {"a": 7.101, "b": 7.036, "c": 9.983}, "sites": [["Cu", "4h", 0, 0.2369, 0.3737], ["Cr", "2a", 0, 0, 0], ["Cr", "4g", 0.25, 0.748, 0.25], ["Hf", "2d", 0, 0.5, 0], ["S", "4h", 0, 0.0215, 0.7603], ["S", "4h", 0, 0.488, 0.747], ["S", "8i", 0.2429, 0.2387, 0.9916]], "relaxed_in": "r²SCAN", "starting_structure": "a guess, made by putting other elements into another crystal's structure, and relaxing or resizing it with learned potentials"}, "ground_state": {"method": "r²SCAN", "program": "dft", "energy_above_hull_meV_per_atom": 0, "magnetic_order": "ferromagnetic"}, "notes_on_the_results": {"notes": ["Relaxing moves the nearest atoms: 4 S by under 0.01 Å on average.", "A learned potential (PET-OMat) gave DFT its first guess, and found no other low minimum by pushing the atoms around this vacancy.", "The remaining notes are on the crystal's structure and ground state.", "The ground state's Fermi level lies about 0.4 eV below a gap of about 0.3 eV, with 2 holes between them for every 28 atoms."]}, "run_times": {"this_property": ["The learned potential PET-OMat, relaxations of a supercell with a vacancy (55 atoms, 1 defect position): 34 s on 16 vCPUs (AMD EPYC).", "r²SCAN relaxation in a fixed cell, 2 runs (16 k-points, spin-polarised): 59 s (55 atoms, 4 steps) and 59 s (56 atoms, 5 steps) on 16 vCPUs (AMD EPYC).", "r²SCAN single point, 4 runs (spin-polarised): from 14 s (28 atoms, 32 k-points) to 3.7 min (55 atoms, 128 k-points) on 16 vCPUs (AMD EPYC), summing to 5.7 min.", "Together these used 2.2 vCPU-hours.", "Its runs, timed or not, include those on the perfect crystal, but not any shared ones behind its element's energy."]}}